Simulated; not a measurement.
{"formula": "Cu2ZnGeS4", "space_group": "I-42m", "property": "point defect", "of": {"defect": "Al on Zn's site"}, "method": {"name": "r²SCAN supercell at one k-point, searched from several starting structures in PBEsol, corrected for its size, and set against HSE06's band edges", "program": "VASP 6.6.1, with our DFT code for the band edges and the permittivity, and pydefect 0.10.1 for the correction", "known_error": "Twenty donors' levels were 0.15 eV from measured ones on average, but the seven deeper than 0.1 eV were 0.4 off and the worst 1.4; formation energies were 0.5 eV off for Schottky and Frenkel pairs, nearly all in halides, and a like calculation of neutral oxygen vacancies was 0.8 eV off."}, "notes": ["Charges from +1 to −1 were calculated, in a supercell of 48 atoms whose images lie 9.9 Å apart. There, at one mean-value k-point, away from Γ, VASP relaxed eight defect structures with PBEsol, and then, with r²SCAN, the best at each charge that the defect held. A relaxation stops, often at its first step in the second functional, once it is predicted to gain under 4 meV more in the first or 8 meV in the second, and that gain is counted. One that runs out of steps may have up to 50 meV left. The size correction (after Kumagai and Oba) uses a static permittivity of 10.0 to 10.7 by axis.", "Only the nearest neighbours are listed, so longer bonds may be left out.", "The remaining notes are on the crystal's structure and ground state.", "r²SCAN puts Cu's and Ag's filled d levels too high, so such a compound's gap is typically 0.6 to 1.1 eV too narrow, and can close."], "caution": "Some of these results are doubtful; see the notes after them.", "structure": {"cell": {"a": 5.28, "c": 10.626}, "sites": [["Cu", "4d", 0, 0.5, 0.25], ["Zn", "2a", 0, 0, 0], ["Ge", "2b", 0, 0, 0.5], ["S", "8i", 0.2422, 0.2422, 0.373]], "relaxed_in": "r²SCAN", "starting_structure": "a calculated one from the Materials Project"}, "values": {"host_band_gap_eV": 1.64, "stable_charges": null, "transition_levels": [{"charges": "+1/0", "above_valence_band_eV": null, "below_conduction_band_eV": null}], "formation_energy_with_fermi_level_at_valence_band_top_eV": {"+1": -0.17, "0": null}, "formation_energy_with_fermi_level_in_mid_gap_eV": 0.65, "growth_for_these_energies": {"favours_the_defect": "most", "chemical_potentials_from_elements_at_0_K_eV": {"Al": -2.33, "Zn": -1.37}, "in_equilibrium_with": ["elemental Ge", "solid GeS₂ from the Materials Project", "solid Cu₅Ge₂S₇ (structure by analogy)", "solid CuAlS₂ from the Materials Project"]}}, "ground_state": {"method": "r²SCAN", "program": "our DFT code", "energy_above_hull_meV_per_atom": 0, "magnetic_order": "none"}, "notes_on_the_results": {"notes": ["Aligned by the mean electrostatic potential, HSE06's valence-band top lies 0.67 eV below r²SCAN's, and its conduction-band bottom 0.16 eV above r²SCAN's, whose gap is 0.80 eV with the supercell's settings. Unless it is said below, a deep level stays put while those edges move, so its depth changes by that edge's shift.", "The level (+1/0) isn't settled: at a charge of 0, the search for a trapped electron found only one that has at most a quarter of its orbital on any one atom, and whose depth this method can't give.", "At a charge of +1, it has 4 S at 2.29 Å, where Zn had 4 S at 2.35 Å. At a charge of −1, it has 4 S at 2.15 to 2.31 Å, where Zn had 4 S at 2.35 Å.", "These further numbers aren't settled. By r²SCAN's own states, at +1, 0 and −1, (+1/0) lies 0.01 eV inside the conduction band. A carrier in a wide orbital is counted from its band edge there, and moves with it from r²SCAN to HSE06. The energy of an electron in a wide orbital depends on the cell. At its one k-point, the perfect crystal's lowest empty level lies 0.58 eV above the conduction-band bottom. At a charge of 0 the search for a trapped electron found one that is bound by 0.23 eV, but only 23% of it lies on its leading atom. The distortion that traps the electron costs 0.42 eV, so that its light would peak at 0.99 eV.", "At a charge of −1, but for the move of the conduction-band bottom to HSE06's, electrons are bound hardly more deeply than in the perfect crystal, if at all, and may lie on the host. So that charge isn't counted. Whether a charge more negative than 0 is stable isn't known, since that turns on an energy that this method can't give.", "These numbers aren't settled, and are only for information. The charges that came out stable are +1 and −1. With the Fermi level at the valence-band top, the formation energy came out at 1.45 eV or less at a charge of 0 and 2.97 eV at −1. A bound isn't a run's energy, but that of the next charge with a weakly bound carrier added. Counted from the valence-band top, the runs put the level (+1/−1) at 1.57 eV.", "With the Fermi level less than 0.17 eV above the valence-band top its energy is below zero, so it would form until it had pushed the Fermi level back.", "Another form of this crystal is 5 meV per atom lower, so this one may be unstable to a distortion that this supercell can't hold."]}, "run_times": {"this_property": ["Our DFT code, r²SCAN single point (8 atoms, 75 k-points): 4 s on 4 vCPUs (AMD EPYC).", "Our DFT code, HSE06 single point with band energies (8 atoms, 5×5×5 k-mesh, bands at 1 k-point): 28 s on 16 vCPUs (AMD EPYC).", "Our DFT code, r²SCAN single point with band energies (8 atoms, 147 k-points, bands at 4 k-points): 6 s on 4 vCPUs (AMD EPYC).", "Our DFT code, r²SCAN DFPT Γ-point phonons, permittivity and Born charges with their ground state (8 atoms, 245 k-points, 2,400-point non-uniform k-mesh for the field's response in a reduced basis): 9.8 min on 16 vCPUs (AMD EPYC).", "pydefect, finite-size charge corrections, 10 runs: 3 s each on 4 vCPUs (AMD EPYC), summing to 30 s.", "Its runs, timed or not, include those on the perfect crystal, and any on an element, but not those behind its hull of competing phases."]}}